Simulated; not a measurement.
{"formula": "YBiSe3", "space_group": "P2_1/m", "property": "point defect", "of": {"defect": "Sn on Bi's site"}, "method": {"name": "HSE06 supercell at one k-point, with the atoms held where r²SCAN+rVV10 left them after a search in PBEsol, and corrected for its size", "program": "VASP 6.6.1, with our DFT code for the band gap and the permittivities, and pydefect 0.10.1 for the correction", "known_error": "Twenty donors' levels were 0.13 eV from measured ones on average, but the eight deeper than 0.1 eV were 0.3 off and the worst 1.2; it binds localised holes less deeply than our study in r²SCAN, by up to 2 eV in the widest gaps."}, "notes": ["Charges from +1 to −1 were calculated, in a supercell of 50 atoms whose images lie 10.9 Å apart. There, at one mean-value k-point, away from Γ, VASP relaxed nine defect structures with PBEsol, and then, with r²SCAN+rVV10, the best at each charge that the defect held. A relaxation stops, often at its first step in the second functional, once it is predicted to gain under 4 meV more in the first or 8 meV in the second, and that gain is counted. One that runs out of steps may have up to 50 meV left. The size correction (after Kumagai and Oba) uses a static permittivity of 12 to 38 by axis.", "Only the nearest neighbours are listed, so longer bonds may be left out.", "The remaining notes are on the crystal's structure and ground state.", "Without spin–orbit coupling, the gap in r²SCAN+rVV10 of a compound of Pb, Bi or Po can be far wider than the real one, as it is in PbTe and Bi₂Te₃.", "With spin–orbit coupling a gap in r²SCAN+rVV10 is usually too narrow, so it needn't be nearer the real one than the gap without."], "caution": "Some of these results are doubtful; see the notes after them.", "values": {"host_band_gap_eV": 1.92, "stable_charges": [1, 0, -1], "transition_levels": [{"charges": "+1/0", "above_valence_band_eV": 0.83, "below_conduction_band_eV": 1.09}, {"charges": "0/-1", "above_valence_band_eV": 0.85, "below_conduction_band_eV": 1.07}]}, "structure": {"cell": {"a": 7.117, "b": 4.118, "c": 10.389, "beta": 100.81}, "sites": [["Y", "2e", 0.235, 0.25, 0.4784], ["Bi", "2e", 0.3505, 0.25, 0.8555], ["Se", "2e", 0.5559, 0.25, 0.3531], ["Se", "2e", 0.748, 0.25, -0.0154], ["Se", "2e", 0.9761, 0.25, 0.6638]], "relaxed_in": "r²SCAN+rVV10", "starting_structure": "a calculated one from the Alexandria database"}, "ground_state": {"method": "r²SCAN+rVV10", "program": "our DFT code", "energy_above_hull_meV_per_atom": 36, "magnetic_order": "none"}, "notes_on_the_results": {"notes": ["VASP then ran HSE06 on four of the defect's structures and on the perfect cell, with the atoms held. Those are the states that were stable in r²SCAN or might become so, and the hybrid hasn't tested any other charge. The valence-band top is the perfect cell's highest level, moved by r²SCAN's step from its k-point to the true top, and the gap of 1.9 eV is HSE06's by our DFT code. These values leave out spin–orbit coupling, which narrows the ground state's gap by 0.78 eV.", "As the Fermi level rises through the gap, the defect's charge goes from +1 to 0, then −1. (+1/0) lies 0.83 eV above the valence-band top and 1.09 eV below the conduction-band bottom. (0/−1) lies 0.85 eV above the valence-band top and 1.07 eV below the conduction-band bottom.", "Counting from the valence-band top, the study from r²SCAN+rVV10's energies, in the same gap, has (+1/0) unsettled at 0.64 eV; (0/−1) at 0.91 eV. That study's energy at a charge of 0 isn't plain r²SCAN's, whose self-interaction tends to spread a carrier. The trapped hole's energy is taken from its orbital, as calculated in the same structure without that carrier.", "At a charge of −1, it has 6 Se at 2.85 to 3.22 Å, where Bi had 6 Se at 2.82 to 3.15 Å. At a charge of 0, with one unpaired electron and 57% of the atoms' spin on one Sn and two Se, it has 6 Se at 2.73 to 3.15 Å, where Bi had 6 Se at 2.82 to 3.15 Å. At a charge of +1, it has 6 Se at 2.67 to 2.91 Å, where Bi had 6 Se at 2.82 to 3.15 Å.", "With self-interaction taken out, the study in r²SCAN traps a hole 0.91 eV from the valence-band top, at a charge of 0. Methods can differ by half an eV or more on such a carrier, even on one structure.", "The charge 0 is stable by only 0.01 eV, which is within this method's error, so it may not be stable at all."]}, "run_times": {"this_property": ["Our DFT code, r²SCAN single point, 2 runs (10 atoms): 10 s (36 k-points) and 18 s (144 k-points) on 4 vCPUs (AMD EPYC).", "Our DFT code, r²SCAN single point with band energies (10 atoms, 36 k-points, bands at 89 k-points): 8 s on 16 vCPUs (AMD EPYC).", "Our DFT code, r²SCAN single point with band energies, 2 runs (10 atoms, 36 k-points): 14 s (bands at 19 k-points) and 16 s (bands at 41 k-points) on 4 vCPUs (AMD EPYC).", "Our DFT code, HSE06 single point with band energies (10 atoms, 36 k-points, bands at 5 k-points): 2.4 min on 16 vCPUs (AMD EPYC).", "Our DFT code, r²SCAN single point with band energies (10 atoms, 72 k-points, bands at 4 k-points): 16 s on 4 vCPUs (AMD EPYC).", "Our DFT code, r²SCAN DFPT Γ-point phonons, permittivity and Born charges with their ground state (10 atoms, 48 k-points, further k-points of its own for the field's response): 1.7 min on 16 vCPUs (AMD EPYC).", "pydefect, finite-size charge corrections, 17 runs: 2 to 4 s each on 4 vCPUs, summing to 54 s.", "Its runs, timed or not, include those on the perfect crystal, and the semilocal search for the defect's structures."]}}